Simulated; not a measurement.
{"material": "Im-3m V(110) on C2/m Nb₂Se(001)", "family": "joints between two conductors", "design": {"substrate": "Nb2Se", "film": "V", "fit": 1}, "method": "One abrupt interface between two stoichiometric slabs in vacuum, at 0 K, with the film strained to the substrate. Indices are on the axes of each space group's standard setting. Each crystal was relaxed beforehand in r²SCAN+rVV10 in VASP. The learned potential PET-MAD ranked its faces and endings, and with D3 chose the arrangement, and but for magnetic metals and some other magnets set the film's thinning and inner displacements and each slab's far face, which DFT holds as they are. r²SCAN+rVV10 in our DFT code (PAW, 480 eV, dipole correction) relaxed up to 6 Å on each side of the interface, and the same atoms of each slab alone, for up to three pairs of endings. The values are those of the pair with the highest work of separation less the cost of its two cuts, which is the potential's less what the bare slabs gain in DFT.", "check_against_measurements": {"summary": "The works were compared with published values for 30 pairs. The 6 pairs of solid elements, whose values rest on estimated surface energies, were 0.27 J/m² off (root mean square), but the 24 of a metal on a carbide, nitride or boride, mostly measured as liquid drops and then raised by 28% (the median by which the solid metals' calculated surface energies exceed their liquids' measured surface tensions), were 1.3 J/m² too high on average, and their differences hardly beat predicting none (1.15 against 1.26 J/m²). The work functions of 41 faces, nearly all of elements, were 0.31 eV off, and 0.11 eV too low on average. Works between other compounds, and the distance, are unchecked. About a fifth of the library was added after this comparison: most of its magnets, ordered alloys and semimetals, every crystal of over 24 atoms, and those with Pr, Nd or a noble gas.", "properties": {"work of separation": {"bar": "missed, with an error in a change of 1.18 J/m², against a bar of 0.45 and 1.44 for predicting no change", "least_change_taken_as_resolved": "1.45 J/m²"}, "contact potential": {"bar": "missed, with an error in a change of 0.41 eV, against a bar of 0.30 and 0.82 for predicting no change", "least_change_taken_as_resolved": "0.45 eV"}}}, "warnings": ["V is taken to have no magnetic order, and so has no spin here, whether or not r²SCAN would give it a moment.", "Nothing tests how far the two crystals would react in time, or whether this interface could be grown. Other faces, endings or oxygen contents can give very different values."], "substrate": {"formula": "Nb2Se", "space_group": "C2/m", "lattice_lengths_A": [13.995, 3.426, 9.312], "face": "(001)", "cells_in_the_ending": 1, "outer_planes_before_relaxing": "NbSe, Se at 0.6 Å, Nb₂ at 2.3 Å, Nb at 2.6 Å", "on_the_relaxed_bare_face": "each element's outermost atom lies at a depth of 0.0 Å for Se and 0.2 Å for Nb", "bare_work_function_eV": 3.63}, "film": {"formula": "V", "space_group": "Im-3m", "lattice_lengths_A": [2.979, 2.979, 2.979], "face": "(110)", "cells_in_the_ending": 1, "outer_planes_before_relaxing": "V, V at 2.1 Å", "note": "The lattice lengths are the unstrained crystal's, and the bare levels the strained film's.", "bare_work_function_eV": 5.09}, "fit": "12 cells of V(110) on 3 of Nb₂Se(001), with [001] along [1-30], in 71.9 Å² and 144 atoms; the film is strained by −0.4% and −4.1% in the plane and +3.1% along its normal", "values": {"work_of_separation_J_per_m2": 2.85, "shortest_distance_across_A": 2.54, "contact_potential_eV": 1.46}, "standard_errors": {}, "definitions": {"work_of_separation_J_per_m2": "The energy to part the interface into two relaxed slabs, with the film still strained.", "shortest_distance_across_A": "The shortest distance between an atom of the substrate and one of the film.", "contact_potential_eV": "The film's work function less the substrate's, on the bare faces that join."}, "search": ["the learned potential PET-MAD, with D3's dispersion, relaxed 32 placings, and has a work of separation of 3.38 J/m² for this one", "Nb₂Se ends, before relaxing and in one cell of its face, in NbSe, Se at 0.6 Å, Nb₂ at 2.3 Å, Nb at 2.6 Å"], "other_endings": [], "bonding": "shortest distance across 2.54 Å (V–Se, the film's atom first); contacts within 1.17 times their covalent radii and 0.7 Å of both atoms' shortest: V–Se 26.4 per nm² at 2.54–3.11 Å, V–Nb 13.9 per nm² at 2.58–3.07 Å", "structure": {"cell_A": [[-5.14, -6.998, 0.0], [5.14, -6.998, 0.0], [0.0, 0.0, 43.2]], "symbols": "Nb Se Se Nb Nb Nb Nb Nb Nb Se Se Nb Nb Se Se Nb Nb Nb Nb Nb Nb Se Se Nb Nb Se Se Nb Nb Nb Nb Nb Nb Se Se Nb Nb Se Se Nb Nb Nb Nb Nb Nb Se Se Nb Nb Se Se Nb Nb Nb Nb Nb Nb Se Se Nb Nb Se Se Nb Nb Nb Nb Nb Nb Se Se Nb V V V V V V V V V V V V V V V V V V V V V V V V V V V V V V V V V V V V V V V V V V V V V V V V V V V V V V V V V V V V V V V V V V V V V V V V", "substrate_atoms": 72, "positions_from_the_learned_potential_A": [[-0.0, -3.77, 7.39], [-1.72, -5.76, 7.17], [3.42, -8.76, 7.57], [-0.0, -6.51, 9.22], [-1.72, -4.08, 9.44], [-0.0, -1.78, 9.63], [-1.71, -6.39, 11.54], [-0.0, -4.16, 11.73], [3.43, -8.76, 11.95], [0.0, -6.43, 13.53], [0.0, -2.43, 13.94], [-1.71, -4.43, 14.1], [0.0, -3.39, 16.38], [-1.71, -5.39, 16.54], [3.43, -8.39, 16.95], [0.0, -6.06, 18.53], [-1.71, -3.66, 18.75], [-0.0, -1.37, 18.93], [-1.67, -6.01, 20.94], [0.02, -3.73, 20.92], [3.43, -8.38, 21.22], [0.02, -6.26, 23.17], [0.07, -1.97, 23.19], [-1.46, -4.08, 23.2], [-1.72, -10.77, 7.39], [1.71, -5.76, 7.17], [-3.43, -8.76, 7.57], [3.42, -6.51, 9.22], [1.71, -4.08, 9.44], [-1.72, -8.78, 9.63], [1.71, -6.39, 11.54], [-1.71, -11.15, 11.73], [-3.43, -8.76, 11.95], [3.43, -6.43, 13.53], [-1.71, -9.42, 13.94], [1.71, -4.43, 14.1], [-1.71, -10.39, 16.38], [1.71, -5.39, 16.54], [-3.43, -8.39, 16.95], [3.43, -6.06, 18.53], [1.71, -3.66, 18.75], [-1.7, -8.37, 18.93], [1.69, -6.04, 20.92], [-1.74, -10.72, 20.94], [-3.41, -8.29, 21.25], [3.35, -6.29, 23.01], [-1.75, -9.05, 23.3], [1.72, -4.16, 23.19], [1.71, -10.77, 7.39], [-0.0, -12.76, 7.17], [-0.0, -8.76, 7.57], [-3.43, -6.51, 9.22], [-0.0, -11.08, 9.44], [1.71, -8.78, 9.63], [-0.0, -13.38, 11.54], [1.71, -11.15, 11.73], [-0.0, -8.76, 11.95], [-3.43, -6.43, 13.53], [1.71, -9.42, 13.94], [-0.0, -11.43, 14.1], [1.71, -10.39, 16.38], [-0.0, -12.39, 16.54], [0.0, -8.39, 16.95], [-3.43, -6.06, 18.53], [0.0, -10.66, 18.75], [1.71, -8.39, 18.93], [-0.03, -13.01, 20.92], [1.72, -10.78, 20.99], [0.01, -8.35, 21.25], [-3.4, -6.02, 23.03], [1.68, -9.3, 23.29], [-0.22, -11.21, 23.18], [0.85, -1.91, 36.03], [-0.01, -3.07, 33.99], [0.85, -1.9, 31.81], [0.0, -3.05, 29.68], [0.86, -1.89, 27.47], [-0.02, -3.06, 25.47], [-0.01, -13.57, 36.03], [4.27, -7.74, 33.99], [-0.01, -13.56, 31.81], [4.28, -7.73, 29.64], [-0.0, -13.58, 27.45], [4.28, -7.72, 25.33], [-0.86, -11.24, 36.03], [3.42, -5.4, 33.99], [-0.87, -11.23, 31.81], [3.42, -5.4, 29.66], [-0.84, -11.24, 27.54], [3.45, -5.4, 25.38], [-1.72, -8.9, 36.03], [-2.58, -10.07, 33.99], [-1.72, -8.9, 31.81], [-2.57, -10.06, 29.66], [-1.72, -8.89, 27.48], [-2.48, -10.11, 25.49], [-2.58, -6.57, 36.03], [-3.43, -7.74, 33.99], [-2.58, -6.56, 31.81], [-3.43, -7.73, 29.63], [-2.57, -6.58, 27.44], [-3.44, -7.78, 25.13], [1.71, -11.24, 36.03], [0.85, -12.4, 33.99], [1.7, -11.23, 31.81], [0.85, -12.4, 29.65], [1.71, -11.24, 27.56], [0.87, -12.43, 25.41], [0.85, -8.9, 36.03], [-0.01, -10.07, 33.99], [0.85, -8.9, 31.81], [-0.01, -10.06, 29.68], [0.85, -8.88, 27.5], [0.07, -9.97, 25.46], [-0.01, -6.57, 36.03], [-0.86, -7.74, 33.99], [-0.01, -6.56, 31.81], [-0.87, -7.73, 29.64], [0.0, -6.56, 27.49], [-0.83, -7.7, 25.32], [-0.86, -4.24, 36.03], [-1.72, -5.4, 33.99], [-0.87, -4.23, 31.81], [-1.72, -5.4, 29.67], [-0.88, -4.23, 27.57], [-1.79, -5.48, 25.43], [3.42, -8.9, 36.03], [2.56, -10.07, 33.99], [3.42, -8.9, 31.81], [2.56, -10.06, 29.68], [3.43, -8.87, 27.52], [2.57, -10.06, 25.54], [2.56, -6.57, 36.03], [1.7, -7.74, 33.99], [2.56, -6.56, 31.81], [1.7, -7.73, 29.65], [2.56, -6.56, 27.48], [1.74, -7.69, 25.3], [1.71, -4.24, 36.03], [0.85, -5.4, 33.99], [1.7, -4.23, 31.81], [0.84, -5.4, 29.67], [1.71, -4.23, 27.56], [0.77, -5.34, 25.44]], "relaxed_positions_A": [[-0.0, -3.77, 7.39], [-1.72, -5.76, 7.17], [3.42, -8.76, 7.57], [-0.0, -6.51, 9.22], [-1.72, -4.08, 9.44], [-0.0, -1.78, 9.63], [-1.71, -6.39, 11.54], [0.0, -4.16, 11.73], [3.43, -8.76, 11.95], [0.0, -6.43, 13.53], [0.0, -2.43, 13.94], [-1.71, -4.43, 14.1], [0.0, -3.39, 16.38], [-1.71, -5.39, 16.54], [3.43, -8.39, 16.95], [0.0, -6.06, 18.53], [-1.71, -3.66, 18.75], [-0.0, -1.39, 18.95], [-1.67, -6.0, 20.94], [0.02, -3.75, 20.92], [3.46, -8.36, 21.22], [0.04, -6.27, 23.17], [0.07, -1.97, 23.23], [-1.45, -4.08, 23.25], [-1.72, -10.77, 7.39], [1.71, -5.76, 7.17], [-3.43, -8.76, 7.57], [3.42, -6.51, 9.22], [1.71, -4.08, 9.44], [-1.72, -8.78, 9.63], [1.71, -6.39, 11.54], [-1.71, -11.15, 11.73], [-3.43, -8.76, 11.95], [3.43, -6.43, 13.53], [-1.71, -9.42, 13.94], [1.71, -4.43, 14.1], [-1.71, -10.39, 16.38], [1.71, -5.39, 16.54], [-3.43, -8.39, 16.95], [3.43, -6.06, 18.53], [1.71, -3.66, 18.75], [-1.7, -8.4, 18.95], [1.7, -6.04, 20.93], [-1.74, -10.72, 20.94], [-3.41, -8.27, 21.24], [3.37, -6.28, 23.01], [-1.74, -9.04, 23.34], [1.72, -4.16, 23.22], [1.71, -10.77, 7.39], [-0.0, -12.76, 7.17], [-0.0, -8.76, 7.57], [-3.43, -6.51, 9.22], [-0.0, -11.08, 9.44], [1.71, -8.78, 9.63], [0.0, -13.38, 11.54], [1.71, -11.15, 11.73], [0.0, -8.76, 11.95], [-3.43, -6.43, 13.53], [1.71, -9.42, 13.94], [0.0, -11.43, 14.1], [1.71, -10.39, 16.38], [0.0, -12.39, 16.54], [0.0, -8.39, 16.95], [-3.43, -6.06, 18.53], [0.0, -10.66, 18.75], [1.71, -8.41, 18.96], [-0.02, -12.99, 20.92], [1.73, -10.77, 20.98], [-0.01, -8.33, 21.22], [-3.4, -6.04, 23.03], [1.71, -9.27, 23.32], [-0.2, -11.2, 23.22], [0.84, -1.94, 36.13], [-0.02, -3.1, 34.09], [0.84, -1.93, 31.92], [-0.02, -3.09, 29.74], [0.84, -1.93, 27.51], [-0.03, -3.11, 25.51], [-0.02, -13.6, 36.13], [4.27, -7.77, 34.09], [-0.02, -13.59, 31.92], [4.26, -7.76, 29.69], [-0.03, -13.62, 27.51], [4.25, -7.75, 25.35], [-0.87, -11.27, 36.13], [3.41, -5.43, 34.09], [-0.87, -11.26, 31.92], [3.41, -5.43, 29.72], [-0.86, -11.27, 27.6], [3.42, -5.42, 25.4], [-1.73, -8.94, 36.13], [-2.59, -10.1, 34.09], [-1.73, -8.93, 31.92], [-2.58, -10.09, 29.72], [-1.74, -8.93, 27.56], [-2.52, -10.15, 25.53], [-2.59, -6.6, 36.13], [-3.44, -7.77, 34.09], [-2.59, -6.6, 31.92], [-3.43, -7.77, 29.69], [-2.58, -6.62, 27.49], [-3.43, -7.83, 25.17], [1.7, -11.27, 36.13], [0.84, -12.43, 34.09], [1.7, -11.26, 31.92], [0.84, -12.44, 29.71], [1.7, -11.29, 27.63], [0.85, -12.48, 25.45], [0.84, -8.94, 36.13], [-0.02, -10.1, 34.09], [0.84, -8.93, 31.92], [-0.01, -10.1, 29.74], [0.83, -8.92, 27.56], [0.03, -10.03, 25.51], [-0.02, -6.6, 36.13], [-0.87, -7.77, 34.09], [-0.02, -6.6, 31.92], [-0.88, -7.76, 29.72], [-0.0, -6.59, 27.56], [-0.85, -7.74, 25.38], [-0.87, -4.27, 36.13], [-1.73, -5.43, 34.09], [-0.87, -4.26, 31.92], [-1.74, -5.43, 29.74], [-0.89, -4.27, 27.62], [-1.78, -5.51, 25.47], [3.41, -8.94, 36.13], [2.55, -10.1, 34.09], [3.41, -8.93, 31.92], [2.56, -10.09, 29.75], [3.41, -8.91, 27.57], [2.54, -10.12, 25.56], [2.55, -6.6, 36.13], [1.7, -7.77, 34.09], [2.55, -6.6, 31.92], [1.69, -7.76, 29.71], [2.55, -6.59, 27.54], [1.68, -7.72, 25.37], [1.7, -4.27, 36.13], [0.84, -5.43, 34.09], [1.7, -4.26, 31.92], [0.84, -5.42, 29.73], [1.7, -4.26, 27.62], [0.76, -5.37, 25.48]], "largest_force_eV_per_A": 0.034}, "run_times": ["structure search with the learned potential PET-MAD and D3 (144 atoms): 193 s on 16 vCPUs (AMD EPYC).", "r²SCAN+rVV10 relaxation of a slab in our DFT code, 3 runs (72 to 144 atoms): 97 to 281 s each on 16 vCPUs (AMD EPYC).", "r²SCAN+rVV10 single point of a slab in our DFT code, 3 runs (72 to 144 atoms): 80 to 530 s each on 16 vCPUs (AMD EPYC)."]}